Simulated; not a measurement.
{"formula": "NbCo3", "space_group": "P6_3mc", "property": "relaxed structure and ground state", "method": {"name": "PBEsol", "program": "dft", "in_general": "The crystal is relaxed with density functional theory in a plane-wave PAW code, using PBEsol, a GGA functional, with spin. DFT starts from a learned potential's guess (PET-MAD or PET-OMat) where that lies near the starting structure, and from the starting structure too where the guess goes far. A few collinear magnetic orders are tried wherever a moment survives, and the relaxation keeps the starting symmetry unless such an order lowers it. All this is at 0 K, for perfectly ordered crystals, without zero-point energy, spin–orbit coupling, a Hubbard U or long-range dispersion forces.", "caveats": ["The real crystal is a Laves phase of the MgNi₂ type, with Co on a quarter of the Nb sites. This is an ordered model of it."]}, "structure": {"cell": {"a": 4.646, "c": 15.216}, "sites": [["Nb", "2a", 0, 0, 0], ["Nb", "2a", 0, 0, 0.1888], ["Nb", "2b", "1/3", "2/3", 0.2712], ["Co", "2b", "1/3", "2/3", 0.4509], ["Co", "2b", "1/3", "2/3", 0.7248], ["Co", "2b", "1/3", "2/3", 0.9731], ["Co", "6c", 0.165, 0.835, 0.8507], ["Co", "6c", 0.4998, 0.5002, 0.5992]], "relaxed_in": "PBEsol", "starting_structure": "a calculated one from the Materials Project", "before_relaxation": {"space_group": "P6_3mc", "cell": {"a": 4.72, "c": 15.472}, "sites": [["Nb", "2a", 0, 0, 0], ["Nb", "2a", 0, 0, 0.19], ["Nb", "2b", "1/3", "2/3", 0.2693], ["Co", "2b", "1/3", "2/3", 0.4484], ["Co", "2b", "1/3", "2/3", 0.7239], ["Co", "2b", "1/3", "2/3", 0.9725], ["Co", "6c", 0.1648, 0.8352, 0.8505], ["Co", "6c", 0.4997, 0.5003, 0.5988]]}}, "values": {"volume_Å3_per_atom": 11.85, "density_g_per_cm3": 9.45, "formation_energy_eV_per_atom": -0.132, "band_gap_eV": 0.0, "magnetic_order": "ferromagnetic", "net_spin_moment_μB_per_formula_unit": 1.81, "largest_atomic_spin_moment_μB": 1.33}, "notes_on_the_results": {"notes": ["Relaxed NbCo₃: space group P6_3mc, 24 atoms in the primitive cell, 11.85 Å³ per atom, 9.45 g/cm³", "Neighbours: Nb1 has 15 Co at 2.63 to 2.78 Å and 1 Nb at 2.87 Å. Nb2 has 12 Co (6 at 2.69, 3 at 2.74 and 3 at 2.80 Å) and 4 Nb (1 at 2.87 and 3 at 2.96 Å). Nb3 has 13 Co at 2.62 to 2.94 Å and 3 Nb at 2.96 Å. Co1 has 12 Co (3 at 2.62, 3 at 2.70 and 6 at 2.78 Å) and 4 Nb (1 at 2.73 and 3 at 2.78 Å). Co2 has 6 Co (3 at 2.33 and 3 at 2.35 Å) and 6 Nb (3 at 2.74 and 3 at 2.77 Å) [icosahedron]. Co3 has 9 Co (3 at 2.30, 3 at 2.34 and 3 at 2.70 Å) and 3 Nb at 2.71 Å [icosahedron]. Co4 has 8 Co (3 at 2.30, 3 at 2.35 and 2 at 2.78 Å) and 4 Nb (2 at 2.62, 1 at 2.63 and 1 at 2.80 Å) [icosahedron]. Co5 has 7 Co (6 at 2.32 to 2.34 and 1 at 2.62 Å) and 5 Nb (2 at 2.69, 2 at 2.77 and 1 at 2.94 Å) [icosahedron].", "Formation energy: −0.132 eV per atom, from bcc Nb (space group Im-3m) and ferromagnetic hcp Co (space group P6_3/mmc).", "Magnetism: undecided, since the lowest states are too close to rank with confidence. One has opposed spins and no net moment, and the results here are for another, which is ferromagnetic, with a net moment of 1.81 μB per formula unit (μ₀M = 0.445 T). The moments within atomic spheres, whose radii are about 0.4 of each atom's shortest bond and so grow with it, are Nb1 −0.16, Nb2 −0.15, Nb3 −0.18, Co1 1.33, Co2 0.59, Co3 0.86, Co4 0.57, Co5 0.62 μB.", "This is the lowest state found from 89 collinear starts. On the structure relaxed from parallel spins, rougher runs with fewer k-points give the states these energies in meV per Co, by the share of pairs that are opposed: parallel, 0; half of Co2–Co5 at 2.33 Å and half of Co4–Co5 at 4.06 Å, +1.8; all of Co2–Co5 at 2.33 Å and all of Co4–Co5 at 4.06 Å, +3.9. With each relaxed and with the full k-points, the best other state (none of Co2–Co5 at 2.33 Å and half of Co4–Co5 at 4.06 Å) lies 1.6 meV per Co higher. The list leaves out the state without moments, which lies at +22.", "Band gap (PBEsol): none, so it is a metal. The density of states at the Fermi level, averaged over about 0.1 eV, is 1.40 per eV per atom. Its spin polarisation is 48%, in favour of the minority spin."]}, "run_times": {"this_calculation": ["The learned potential PET-OMat, first guess at the structure, which DFT may not use (24 atoms): 7 s on 4 vCPUs (Intel Xeon).", "PBEsol single point, 3 runs (24 atoms): from 92 s (192 k-points, light settings) to 1.9 min (50 k-points, spin-polarised) on 4 vCPUs (Intel Xeon), summing to 5.1 min.", "PBEsol single point, 4 runs (spin-polarised): from 17 s (24 atoms, 192 k-points, light settings) to 82 s (48 atoms, 242 k-points) on 16 vCPUs (AMD EPYC), summing to 2.6 min.", "PBEsol relaxation, 2 runs (spin-polarised): 39 s (24 atoms, 192 k-points, 6 steps) and 2.0 min (48 atoms, 242 k-points, 4 steps) on 16 vCPUs (AMD EPYC).", "PBEsol single point, 72 runs (24 atoms, 192 k-points, spin-polarised, light settings): 55 s to 21 min each on 16 vCPUs, summing to 5.0 h.", "PBEsol single point, 8 runs (24 atoms, 192 k-points, spin-polarised, light settings): 2.2 to 11 min each on 4 vCPUs, summing to 52 min.", "PBEsol single point, 6 runs (spin-polarised, light settings): from 5.6 min (24 atoms, 192 k-points) to 20 min (48 atoms, 128 k-points) on 32 vCPUs, summing to 57 min.", "PBEsol single point with band energies (24 atoms, 484 k-points, bands at 90 k-points, spin-polarised): 90 s on 16 vCPUs (AMD EPYC).", "Together these used 116 vCPU-hours."]}}